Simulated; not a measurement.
{"formula": "V4O9", "space_group": "Pnma", "property": "magnetic ground state among collinear orders", "method": {"name": "r²SCAN", "program": "dft", "known_error": "On oxides and halides that come out as metals without a U in our tests, it told rightly whether a magnet has a net moment or is an antiferromagnet in 25 of 44, and gave moments to 32 of 38 that have no magnetic order. Its competing phases and elements may have used one too. Put on one zero, their energies agreed within 0.13 meV per atom in nine of ten, but about one magnetic run in fifty ended in another state."}, "notes": ["The moments are spins alone, and a site's is that within a sphere whose radius is about 0.4 of its atom's shortest bond.", "A label such as V1 counts that element's sites, in the structure's order.", "The polarisation is averaged over about 0.1 eV.", "Without a U, r²SCAN can turn an insulating oxide or halide with moments into a metal.", "r²SCAN can give a metal moments that are too large, or that the real one lacks, and can choose the wrong order."], "caution": "Some of these results are doubtful; see the notes after them.", "structure": {"cell": {"a": 17.657, "b": 3.623, "c": 9.386}, "sites": [["V", "4c", 0.0069, 0.25, 0.2285], ["V", "4c", 0.185, 0.25, 0.045], ["V", "4c", 0.334, 0.25, 0.2947], ["V", "4c", 0.4196, 0.25, 0.9592], ["O", "4c", 0.051, 0.25, 0.4509], ["O", "4c", 0.108, 0.25, 0.1417], ["O", "4c", 0.1568, 0.25, 0.8434], ["O", "4c", 0.2603, 0.25, 0.1846], ["O", "4c", 0.2986, 0.25, 0.4889], ["O", "4c", 0.3331, 0.25, 0.9162], ["O", "4c", 0.4116, 0.25, 0.1585], ["O", "4c", 0.4546, 0.25, 0.4104], ["O", "4c", 0.4757, 0.25, 0.775]], "relaxed_in": "r²SCAN", "starting_structure": "a measured one from the Crystallography Open Database"}, "values": {"magnetic_order": "ferromagnetic", "kind_of_order_is_decided_in_this_method": true, "net_moment_μB_per_formula_unit": 2.0, "magnetisation_T": 0.16, "site_moments_μB": {"V1": 0.34, "V2": 0.59, "V3": 0.51, "V4": 0.18, "O2": -0.07, "O4": -0.08, "O6": -0.03, "O7": -0.06, "O8": -0.06, "O9": -0.04}, "spin_polarisation_at_fermi_level_percent": 100, "whole_band_gap_of_the_insulating_spin_eV": 3.02, "list_of_orders": [{"order": "parallel spins", "energy_meV_per_magnetic_atom": 0}, {"order": "spins opposed in none of the V2–V3 pairs at 2.99 Å, none of the V1–V3 pairs at 3.06 Å, all of the V1–V4 pairs at 3.11 Å, all of the V1–V2 pairs at 3.59 Å and all of the V3–V4 pairs at 5.28 Å", "energy_meV_per_magnetic_atom": 3.1}, {"order": "spins opposed in half of the V2–V3 pairs at 2.99 Å, none of the V1–V3 pairs at 3.06 Å, half of the V1–V4 pairs at 3.11 Å, half of the V1–V2 pairs at 3.59 Å and half of the V3–V4 pairs at 5.28 Å", "energy_meV_per_magnetic_atom": 7.4}]}, "ground_state": {"method": "r²SCAN", "program": "dft", "energy_above_hull_meV_per_atom": 7}, "notes_on_the_results": {"notes": ["By their coarse meshes of k-points, the list's energies can be several meV off.", "The pairs that O bridges at over 140° are V–O–V at 3.52 to 3.62 Å (143 to 174°).", "This is the lowest state found from 88 collinear starts. The list's distances and energies, per magnetic atom, are from rougher runs with fewer k-points, on the structure relaxed from parallel spins. With the full k-points, and relaxed only where that promised a gain, the best other state lies 4.1 meV per magnetic atom higher. The list leaves out further states, from +7.8 up. The atoms that count as magnetic here are 3/4 of the V.", "It is a half-metal, with its gap in the minority spin."]}}